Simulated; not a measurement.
{"formula": "Li2HfTeO6", "space_group": "R3", "property": "refractive index and optical absorption", "method": {"name": "r²SCAN by independent particles, moved to HSE06's gap, without excitons, local fields, phonons or spin–orbit coupling", "program": "dft", "known_error": "In our tests on 54 crystals with direct gaps over 1.2 eV, it missed the refractive index measured below the gap by 3% on average, while Abbe numbers were about a quarter too high, and absorption near the edge was often only half the measured."}, "notes": ["If p, d or f levels of Te form a band edge, spin–orbit coupling mixes them, which can brighten a weak or forbidden transition, though not one that parity forbids.", "Coordinates of k are in the reciprocal axes of the conventional cell.", "The remaining notes are on the crystal's structure and ground state.", "The gap in r²SCAN is typically 20 to 30% too narrow, by our tests."], "values": {"refractive_index_at_long_wavelengths": 1.9, "electronic_permittivity": 3.62, "refractive_index_at_589_nm": 1.93, "refractive_index_at_589_nm_by_polarisation": {"across c": 1.93, "along c": 1.94}, "birefringence_at_long_wavelengths": 0.009, "birefringence_at_589_nm": 0.011, "abbe_number": 45, "onset_of_direct_absorption_at_1_per_μm_eV": 5.52, "onset_above_band_gap_eV": 0.41, "onset_of_direct_absorption_at_10_per_μm_eV": 5.79, "direct_absorption_at_589_nm_per_μm": 0, "efficiency_of_an_ideal_solar_cell_0.5_μm_thick_by_direct_absorption_percent": 0.0}, "structure": {"cell": {"a": 5.154, "c": 13.817}, "sites": [["Li", "3a", 0, 0, 0], ["Li", "3a", 0, 0, 0.4906], ["Hf", "3a", 0, 0, 0.2147], ["Te", "3a", 0, 0, 0.7109], ["O", "9b", 0.0045, 0.3751, 0.4521], ["O", "9b", 0.0482, 0.689, 0.292]], "relaxed_in": "r²SCAN", "starting_structure": "a calculated one, made by putting other elements into a structure from the Materials Project or the Crystallography Open Database and relaxing it with the learned potential PET-OMat"}, "ground_state": {"method": "r²SCAN", "program": "dft", "energy_above_hull_meV_per_atom": 0, "magnetic_order": "none"}, "notes_on_the_results": {"notes": ["Every transition is moved up by 1.16 eV, which makes the least direct gap 5.49 eV, as in HSE06. The band gap in HSE06 is 5.11 eV, and without phonons nothing is absorbed between the two.", "The transition across r²SCAN's least direct gap, at the zone-boundary point k = (0, 0.5, 1), is weak: its Kane energy 2|p|²/m is 0.02 eV, as a mean over polarisations (0.02 across c and 0.01 along c). The first transition at that point whose mean Kane energy is 1 eV or more lies 3.03 eV higher.", "The polarisations' onsets lie close together: their spread, from where one reaches 1 per μm to where all do, is 0.03 eV.", "Up to 12 eV, the mean ε₂, smoothed by 0.1 eV, has peaks of 2.2 at 6.3 eV, 4.7 at 8.5 eV and 5.2 at 11.1 eV.", "The onsets share the error of HSE06's gap. In our tests on crystals other than halides to which it gave 4 to 6 eV, HSE06 missed 14 measured band gaps by 0.4 eV on average, nearly always too narrow, and 28 edges of absorption by as much, either way."]}, "run_times": {"this_property": ["HSE06 single point with band energies (10 atoms, 4×4×4 k-mesh, bands at 1 k-point): 10 s on 16 vCPUs (AMD EPYC).", "r²SCAN single point with independent-particle optics (10 atoms, 196 k-points, 73 bands, k·p interpolation between the k-points): 25 s on 4 vCPUs (AMD EPYC).", "r²SCAN single point with independent-particle optics (10 atoms, 196 k-points, 1 k-point for the optics, 22 empty bands): 24 s on 4 vCPUs (Intel Xeon).", "Together these used 5.9 vCPU-minutes."]}}